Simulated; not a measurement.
{"compound": "Zn(C13H30N3S)2", "formula": "C26H60N6S2Zn", "g_per_mol": 586.3, "ligands_with_charges_guessed_from_their_bond_lengths": {"C13H30N3S": "CC(C)(C)N=S(C)(=NC(C)(C)C)[N-]C(C)(C)C, bound by 2 N"}, "crystal": "The start is a measured structure (at 173 K, Bernhard Walfort et al., 2001, doi:10.1021/ic0105009; COD 4320429). Some of its sites were disordered, and only one of each was kept. As it's used here, it's in C2/c and is made of molecules, with 2 C26H60N6S2Zn in a primitive cell.", "method": "Plane-wave PAW DFT in VASP 6.6.1, at 520 eV, without spin–orbit coupling. rev-vdW-DF2 relaxed the crystal, with its cell and in its starting symmetry unless a mode at Γ proved clearly unstable, and the free molecule. r²SCAN-D4, r²SCAN+rVV10 and, in all but the dearest crystals, PBE0-D4 are single points on those structures. The compound is taken to stay this crystal and to evaporate whole: melting, other crystal forms, the loss of a ligand and decomposition weren't calculated, so a value doesn't show that it can be sublimed. Each molecule is in a cube that keeps it over 9 Å from its images, with a dipole correction. The crystal's k-mesh is 2×2×1 for its energies, in a primitive cell of 8.7×13.4×15.4 Å, and repeats over at least 10.5 Å for its relaxation. PBE0's exact exchange is cut off at 7 Å in both phases. No larger or smaller molecule was tried in the vapour. Its vibrations weren't calculated, so it has no vapour pressure, and the crystal's stability is untested.", "known_errors": ["In a check against measurements, rev-vdW-DF2 met our marks for enthalpies and temperatures, but missed our mark for changes between like compounds. They're mostly halides, carbonyls, cyclopentadienyls and β-diketonates, with no amide or alkoxide. Some vibrations, single points and gases' shapes were redone after its first scores.", "On 69 measured crystals the enthalpy's mean error was 13% in rev-vdW-DF2, 13% in r²SCAN-D4, 19% in r²SCAN+rVV10 and 11% in PBE0-D4, with biases of +8%, +3%, +17% and +3%. Part of that is the measurements', as two of one compound differ by 13% on average, in the 39 that have several. In rev-vdW-DF2 the change between 92 like pairs was off by 14 kJ/mol (81% of its mean size), with the right sign in 40 of the 53 changes of 10 kJ/mol or more.", "On 29, the kelvins at which a measured pressure is reached were off by 8%, 12%, 8% and 12%, in that order of methods, and the pressures by a mean 1.0, 1.6, 1.0 and 1.7 powers of ten. For the 16 metal-organics, hypothetical packings included, log10 of the calculated pressure over the measured one averaged +1.2, +1.9, +0.1 and +2.4, and 9 M(acac)3's entropies of sublimation were 12 to 20% too high, which r²SCAN+rVV10's high enthalpies offset.", "Hypothetical packings were off by 24% in 25 enthalpies and 15% in 6 temperatures, in rev-vdW-DF2. The worst temperature, ZrBr4's, was off by -44%.", "A second DFT program, our DFT code, repeated 44 early crystals' static energies on the same structures. It differed by a mean 1.5% in r²SCAN+rVV10, but was always lower in rev-vdW-DF2: by 4 to 7% for compounds with carbon, and by up to 18% for halides.", "In small crystals, 680 eV (six tested) or finer grids (five) moved the static energies by 0.6% at most. Another 3 Å on the least vacuum and the mesh's least repeat (eleven) moved them by up to 0.3%, or 2% in SbI3. A larger cell for the vibrations moved six crystals' entropies by up to 1.6%, and their lowest optical modes by up to 7%, but in 39 whose first cell had forces of over 0.04 eV/Å it moved the entropy by up to 6%, and in 17 of those a low mode by 10 to 58%. ", "For a random 30 early molecules of over 35 atoms, a longer search of the gas's shapes, from another seed, gained at most 0.6 kJ/mol (0.3% of the static energy). "], "spin": {"net_unpaired_electrons": "0", "about": "No other spin of the crystal's own molecule was calculated."}, "sublimation": [{"change": "Zn(C13H30N3S)2, crystal → Zn(C13H30N3S)2, gas", "static_energy_kJ_per_mol": {"rev-vdW-DF2": 157.5, "r²SCAN-D4": 136.0, "r²SCAN+rVV10": 162.3, "PBE0-D4": 126.9, "range": "35.4 kJ/mol, 24% of their mean size"}, "enthalpy_at_298_K_kJ_per_mol_guessed_as_2RT_less": {"rev-vdW-DF2": 152.5, "r²SCAN-D4": 131.0, "r²SCAN+rVV10": 157.3, "PBE0-D4": 122.0, "range": "35.3 kJ/mol, 25% of their mean size"}}], "parts_of_the_first_static_energy_kJ_per_mol": {"parting_the_rigid_molecules_in_rev-vdW-DF2": 172.4, "their_relaxing_in_the_gas_in_rev-vdW-DF2": -14.9, "the_D4_term_of_r²SCAN-D4": 103.8, "the_D4_term_of_PBE0-D4": 156.6}, "in_rev-vdW-DF2": {"mean_bonds_Å": {"measured": {"Zn–N": 2.011}, "relaxed_crystal": {"Zn–N": 2.013}, "gas": {"Zn–N": 2.018}}, "crystal": {"density_g_per_cm3": 1.217, "short_contacts_between_molecules_Å": {"N···H": 2.45, "C···H": 2.75, "H···H": 2.24}, "space_group": "C2/c", "hall_symbol": "-C 2yc", "cell_Å_and_degrees": [25.24, 8.728, 17.642, 90.0, 124.575, 90.0], "fractional_sites": "Zn 0.0000 0.6896 0.7500; S 0.1308 0.7088 0.8456; N 0.6922 0.1466 0.8579; N 0.0730 0.7884 0.7515; N 0.0831 0.6031 0.8561; C 0.7426 0.0645 0.7823; C 0.7300 0.8793 0.8776; C 0.6333 0.9584 0.7242; C 0.6294 0.5316 0.7560; C 0.0128 0.9846 0.6394; C 0.5943 0.3403 0.6308; C 0.0560 0.5529 0.9656; C 0.0800 0.3377 0.8967; C 0.1694 0.5052 0.0176; C 0.6974 0.0141 0.8098; C 0.0793 0.9078 0.6973; C 0.0989 0.5024 0.9340; C 0.1661 0.8502 0.9358; H 0.7221 0.1610 0.7335; H 0.7513 0.9690 0.7497; H 0.7892 0.1018 0.8437; H 0.7769 0.9141 0.9391; H 0.7382 0.7841 0.8443; H 0.7001 0.8356 0.8999; H 0.6424 0.8665 0.6901; H 0.6080 0.0516 0.6746; H 0.1012 0.4132 0.7427; H 0.6284 0.6199 0.7105; H 0.6785 0.4841 0.7973; H 0.1189 0.0878 0.8019; H 0.0124 0.0746 0.5952; H 0.0003 0.0369 0.6840; H 0.9757 0.8991 0.5949; H 0.6419 0.2854 0.6687; H 0.5577 0.2552 0.5849; H 0.5944 0.4319 0.5876; H 0.0688 0.6697 0.9946; H 0.0617 0.4750 0.0188; H 0.0051 0.5527 0.9070; H 0.0292 0.3341 0.8375; H 0.0862 0.2589 0.9501; H 0.1097 0.2960 0.8733; H 0.2031 0.4861 0.9980; H 0.1764 0.4135 0.0655; H 0.1818 0.6142 0.0555; H 0.1263 0.9024 0.9354; H 0.1909 0.9363 0.9215; H 0.2016 0.7961 0.0021"}, "gas": {"Zn(C13H30N3S)2": {"search": "The learned potential OrbMol-v2 relaxed 48 shaken starts, with any groups turned, and no other isomer tried. DFT relaxed the shape that it has in the crystal's start, and the potential's lowest. The second ended lower, by 9.1 kJ/mol.", "ligand_atoms_at_bonding_distance": "Zn has 4 N", "dipole_D": 1.48, "structure_Å": "Zn 0.070 -0.032 0.282; S -0.592 2.581 0.763; S 0.742 -2.649 -0.165; N -1.655 3.651 0.506; N 1.505 -3.582 -1.106; N -0.926 1.196 1.528; N 0.241 1.862 -0.408; N 1.465 -1.442 0.631; N -0.501 -1.744 -0.633; C -4.007 4.203 0.523; C -2.730 4.285 -1.610; C -3.309 2.068 -0.605; C 3.563 -4.001 -2.301; C 1.439 -3.697 -3.559; C 2.535 -1.715 -2.495; C -2.030 -0.367 2.961; C -2.619 2.047 3.204; C -0.379 1.210 3.970; C 2.433 2.046 -1.440; C 0.364 1.978 -2.841; C 0.950 4.045 -1.535; C 2.115 -2.001 2.982; C 3.695 -2.537 1.106; C 3.189 -0.161 1.681; C -2.928 -1.820 -0.541; C -1.746 -1.348 -2.693; C -1.766 -3.672 -1.735; C -2.898 3.514 -0.290; C 2.242 -3.215 -2.339; C -1.477 1.066 2.895; C 0.968 2.507 -1.530; C 2.594 -1.575 1.578; C -1.699 -2.174 -1.396; C 0.535 3.557 1.784; C 0.168 -3.877 1.030; H -4.187 3.680 1.472; H -4.949 4.221 -0.049; H -3.715 5.239 0.754; H -2.390 5.313 -1.411; H -3.690 4.333 -2.150; H -1.996 3.796 -2.267; H -4.239 2.062 -1.196; H -3.479 1.489 0.314; H -2.528 1.557 -1.189; H 3.357 -5.076 -2.186; H 4.191 -3.681 -1.458; H 4.129 -3.848 -3.234; H 1.177 -4.760 -3.448; H 2.034 -3.578 -4.479; H 0.511 -3.120 -3.680; H 1.600 -1.134 -2.526; H 3.083 -1.535 -3.434; H 3.143 -1.336 -1.661; H -2.829 -0.505 2.218; H -2.435 -0.579 3.962; H -1.231 -1.096 2.746; H -3.465 1.886 2.521; H -2.301 3.095 3.107; H -2.974 1.885 4.234; H 0.491 0.587 3.714; H -0.038 2.249 4.076; H -0.760 0.886 4.952; H 3.018 2.431 -2.292; H 2.492 0.947 -1.445; H 2.893 2.412 -0.508; H 0.386 0.877 -2.851; H 0.932 2.343 -3.712; H -0.684 2.297 -2.951; H -0.061 4.455 -1.431; H 1.374 4.400 -2.487; H 1.578 4.454 -0.730; H 1.260 -1.385 3.298; H 2.925 -1.872 3.719; H 1.808 -3.056 3.011; H 3.314 -3.556 0.948; H 4.496 -2.578 1.861; H 4.134 -2.191 0.159; H 4.024 -0.145 2.399; H 2.422 0.554 2.021; H 3.558 0.173 0.700; H -3.861 -2.047 -1.084; H -2.921 -2.399 0.396; H -2.924 -0.751 -0.286; H -0.887 -1.581 -3.341; H -1.711 -0.273 -2.458; H -2.672 -1.550 -3.255; H -2.602 -3.841 -2.431; H -1.969 -4.276 -0.838; H -0.846 -4.042 -2.202; H 1.388 2.915 2.040; H -0.001 3.887 2.682; H 0.851 4.433 1.209; H 1.041 -4.361 1.484; H -0.425 -4.627 0.496; H -0.434 -3.350 1.782"}}}, "run_times": ["r²SCAN single point on a molecule, to choose its spin, in VASP (95 atoms): 73 s on 32 vCPUs (AMD EPYC).", "rev-vdW-DF2 relaxation of a crystal and its cell in VASP (190 atoms): 2,562 s on 16 vCPUs (Intel Xeon).", "single points on a crystal, up to r²SCAN+rVV10, in VASP (190 atoms): 1,451 s on 16 vCPUs (AMD EPYC).", "single points on a crystal, up to PBE0, in VASP (190 atoms): 4,215 s on 32 vCPUs (AMD EPYC).", "rev-vdW-DF2 single point on a molecule in its crystal's shape, in VASP (95 atoms): 201 s on 32 vCPUs (Intel Xeon).", "a search of a molecule's shapes, with the learned potential OrbMol-v2 (95 atoms): 519 s on 8 vCPUs (Intel Xeon).", "rev-vdW-DF2 relaxation of a molecule in VASP, 2 runs (95 atoms): 1,063 to 1,530 s each on 32 vCPUs (AMD EPYC).", "single points on a molecule, up to r²SCAN+rVV10, in VASP (95 atoms): 672 s on 32 vCPUs (AMD EPYC).", "single points on a molecule, up to PBE0, in VASP (95 atoms): 880 s on 32 vCPUs (AMD EPYC)."]}